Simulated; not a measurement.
{"material": "amorphous SiO₂/largely crystalline HfO₂ with an oxide layer of 75% Al and 25% Te", "family": "dipole layers between amorphous silica and largely crystalline hafnia", "design": {"dopant": "Al", "codopant": "Te", "share": 25}, "added_cations_1e14_per_cm2": {"Al": 5.44, "Te": 1.81}, "method": "Learned potentials made this structure. NEP89 quenched the two films, and PET-MAD relaxed them, and then, with every mass set to 25 u, melted the middle of the stack at 5000 K, held it at 3200 K for 4.5 ps, cooled it to 1400 K in 9 ps and then to 100 K, and relaxed it. r²SCAN at 500 eV (PAW, Γ point, dipole correction) then relaxed it for up to 12 steps, towards 0.12 eV/Å. Atoms tagged 0 stayed where the potentials put them, and those tagged 2 moved as one body. The undoped stacks' and crystalline oxides' values were calculated beforehand in the DFT code, with the same PAW files. A threshold shift is the vacuum step of a blank, which is the same stack with a layer of HfO₂, less this stack's.", "check_against_measurements": "This method missed its check: for six elements, differences between mean shifts were 0.32 V off, where 0.25 was allowed and predicting no change gives 0.44. That supports a large change's direction, and not its size. The other quantities are unchecked. Measured with Al alone, in other stacks: +40 mV for each 10¹⁴/cm² (Suarez-Segovia et al., IEEE Electron Device Letters), and +0.12 V for 0.56 nm of its oxide (Zheng et al., IEEE Transactions on Electron Devices, 2022). No measured shift was compared for Te.", "limits": "There is no silicon channel, gate metal or fixed charge, and the layer was put at the interface by hand. The potentials have no explicit long-range electrostatics. PET-MAD's energies favour large dipoles more than r²SCAN's do, so it probably exaggerates differences between layers. The slab's free faces can set its gap. The melt's height is fixed by an assumed volume for each oxide, which the added thickness mostly repeats.", "note": "This is one small glass. Its step scatters from glass to glass by 0.6 to 1.2 V, depending on the layer, so only the mean of many is a prediction. A state's shares are as the DFT code divides it among the atoms, and another division would give other shares.", "zero_of_the_shifts": "The blank only adds HfO₂ to HfO₂, which should shift nothing, yet its vacuum step lies 0.26 ± 0.05 V from that of the stack with no layer, for an unknown cause. So the zero of these shifts is unsure by about that much, and those from the blank were mostly more negative than the measured ones. This layer's mean shift is negative from the blank and positive from the stack with no layer, so the calculation doesn't show which way it moves a threshold.", "threshold_shift_of_all_cells_V": {"mean": -0.056, "standard_error": 0.079, "cells": 127, "mean_from_the_stack_with_no_layer": 0.21}, "r2SCAN": {"vacuum_step_hafnia_less_silica_eV": -1.031, "slab_gap_eV": 3.553, "highest_filled_state_shares": {"O": 0.95, "Si": 0.0, "Hf": 0.05, "Te": 0.0, "Al": 0.0}, "lowest_empty_state_shares": {"O": 0.45, "Si": 0.0, "Hf": 0.05, "Te": 0.47, "Al": 0.04}, "threshold_shift_V": -0.357, "largest_force_left_eV_per_angstrom": 0.087, "dopants": {"Al": {"effective_coordination_number": 3.75, "oxygen_bond_angstrom": 1.757, "share_of_its_oxygens_on_Si": 0.21, "share_of_its_oxygens_on_Hf": 0.58}, "Te": {"effective_coordination_number": 3.1, "oxygen_bond_angstrom": 1.913, "share_of_its_oxygens_on_Si": 0.0, "share_of_its_oxygens_on_Hf": 0.83}}, "Si_O_Si_bridges": 46, "oxygens_on_one_Si": 4, "O_O_bonds": 0}, "structure_from_the_learned_potentials": {"cell_angstrom": [10.5, 10.5, 29.0], "elements": "O O O Si O O Si Si O O O O O O Si O O Si Si O O O Si O O Si Si Si Si O O O Si Si O O O O O O O O O Si O Si O O O O O O Si Si Si O Si O Si O Si O O Si O Si Si O O O O O O O Hf O O O Hf O O O Hf O O O O Hf Hf Hf O Hf Hf Hf O Hf Hf O Hf O Hf Hf O O O Hf Hf O O O O O Hf O O O Hf O O O Hf Hf O Hf O Hf Hf O O O O O O O O O Hf O O O O O O O Te Al O O O O Al O O O Al O Te Al Al Al O O O O O", "tags": "001010111011001110000110000011110101011110001100110011000111111100001100212122211211121222112121112111212212211112122212222121111112221122221212111111111111111111111", "positions_angstrom": [[1.993, 1.491, 8.884], [4.124, 2.274, 7.487], [2.026, 9.516, 12.286], [9.264, 4.665, 5.962], [9.016, 9.287, 10.238], [5.684, 2.677, 5.455], [4.611, 9.702, 9.538], [3.625, 3.688, 11.273], [7.979, 1.143, 10.069], [8.797, 4.752, 7.517], [7.739, 7.846, 11.788], [0.964, 5.731, 9.674], [2.145, 7.383, 7.947], [10.11, 0.345, 8.639], [6.264, 5.032, 10.699], [9.976, 8.6, 12.755], [3.561, 3.515, 9.687], [0.971, 0.713, 7.876], [4.201, 2.12, 5.881], [4.209, 0.537, 5.519], [8.827, 8.846, 5.972], [4.667, 0.04, 12.994], [8.669, 10.46, 9.205], [0.707, 1.694, 6.593], [6.186, 9.282, 5.951], [2.077, 8.446, 6.714], [9.853, 7.606, 6.282], [4.667, 9.713, 6.34], [4.826, 1.123, 11.819], [5.384, 8.096, 12.483], [7.604, 4.879, 11.596], [6.537, 4.403, 9.224], [0.854, 7.152, 8.911], [8.969, 4.043, 11.313], [7.365, 2.613, 7.586], [5.014, 4.454, 11.547], [4.688, 10.034, 7.928], [3.441, 8.738, 10.174], [1.877, 6.917, 11.829], [0.913, 8.349, 10.008], [6.121, 9.406, 14.853], [10.065, 7.369, 7.908], [2.804, 2.816, 5.308], [7.881, 3.848, 8.504], [4.538, 0.628, 10.312], [7.852, 1.384, 11.672], [1.689, 9.894, 7.319], [1.978, 3.761, 7.585], [10.255, 4.936, 11.801], [5.897, 6.558, 10.4], [3.549, 8.567, 6.039], [7.71, 10.076, 7.975], [5.052, 9.093, 13.698], [1.201, 5.524, 11.276], [2.926, 2.761, 8.454], [8.186, 3.61, 5.289], [1.425, 3.113, 6.2], [6.026, 9.068, 10.057], [8.785, 9.068, 11.816], [8.207, 10.486, 12.412], [6.261, 7.907, 11.166], [8.829, 2.618, 12.116], [6.306, 1.784, 11.96], [2.103, 8.434, 11.119], [9.304, 6.249, 5.546], [7.235, 2.443, 5.964], [7.643, 9.903, 6.365], [7.726, 0.898, 5.673], [8.964, 3.661, 9.731], [2.271, 4.404, 11.74], [0.268, 4.088, 5.629], [0.856, 7.983, 5.73], [8.206, 4.827, 23.658], [9.327, 8.282, 20.041], [1.662, 3.074, 23.282], [2.547, 0.25, 15.141], [8.204, 1.327, 23.654], [0.19, 10.075, 21.897], [9.577, 8.324, 22.183], [4.064, 1.329, 20.081], [4.972, 4.164, 15.695], [0.188, 3.076, 21.895], [5.36, 8.448, 18.274], [1.564, 2.736, 17.848], [3.752, 5.977, 17.68], [2.913, 10.082, 21.699], [1.527, 8.277, 19.751], [1.662, 10.075, 23.284], [1.663, 6.573, 23.278], [6.913, 6.574, 23.286], [4.923, 1.322, 16.218], [2.688, 3.198, 19.549], [4.328, 8.327, 22.181], [2.62, 10.085, 19.67], [2.957, 8.327, 23.65], [7.977, 10.141, 19.589], [7.911, 6.501, 19.54], [6.464, 10.166, 17.625], [6.909, 3.074, 23.283], [3.72, 2.288, 12.079], [7.939, 3.17, 19.642], [8.477, 2.899, 16.352], [0.514, 1.326, 23.71], [2.398, 3.327, 15.296], [2.957, 4.824, 23.649], [9.576, 1.325, 22.183], [0.1, 1.286, 18.32], [5.765, 8.328, 23.711], [5.438, 3.074, 21.893], [4.112, 8.321, 19.865], [9.346, 1.238, 20.069], [1.525, 1.258, 19.816], [5.269, 1.481, 18.415], [2.915, 6.576, 21.695], [1.378, 6.94, 17.498], [5.441, 6.576, 21.896], [4.324, 1.324, 22.183], [0.516, 4.828, 23.708], [6.83, 8.441, 19.663], [8.164, 10.075, 21.7], [6.912, 10.075, 23.283], [9.574, 4.825, 22.183], [8.207, 8.325, 23.656], [5.72, 4.732, 17.56], [0.516, 8.322, 23.709], [2.67, 6.356, 19.574], [0.026, 8.325, 18.397], [1.38, 10.007, 17.795], [1.515, 4.834, 19.592], [3.902, 10.386, 18.073], [9.1, 4.874, 20.107], [8.163, 6.575, 21.7], [0.191, 6.574, 21.889], [5.764, 4.825, 23.708], [6.791, 1.302, 19.769], [3.994, 4.898, 20.121], [4.328, 4.825, 22.179], [5.762, 1.324, 23.709], [2.91, 3.07, 21.696], [2.955, 1.326, 23.659], [6.271, 6.748, 17.856], [8.16, 3.078, 21.699], [1.255, 8.307, 14.959], [5.443, 10.076, 21.89], [2.741, 6.805, 16.193], [2.796, 10.06, 16.69], [9.203, 6.976, 15.16], [9.256, 2.857, 18.208], [6.77, 2.832, 17.737], [9.192, 6.754, 17.938], [6.437, 0.264, 15.876], [7.614, 4.816, 16.46], [4.278, 3.221, 18.217], [7.566, 1.457, 15.408], [2.304, 9.428, 14.007], [6.709, 4.799, 19.408], [4.133, 2.653, 14.971], [10.245, 7.881, 14.258], [0.933, 3.166, 16.261], [9.094, 5.807, 16.39], [3.718, 8.423, 14.265], [10.155, 4.39, 16.042], [9.366, 10.023, 18.095], [3.581, 8.404, 16.823], [10.3, 1.799, 16.23]]}, "structure_after_r2SCAN": {"cell_angstrom": [10.5, 10.5, 29.0], "elements": "O O O Si O O Si Si O O O O O O Si O O Si Si O O O Si O O Si Si Si Si O O O Si Si O O O O O O O O O Si O Si O O O O O O Si Si Si O Si O Si O Si O O Si O Si Si O O O O O O O Hf O O O Hf O O O Hf O O O O Hf Hf Hf O Hf Hf Hf O Hf Hf O Hf O Hf Hf O O O Hf Hf O O O O O Hf O O O Hf O O O Hf Hf O Hf O Hf Hf O O O O O O O O O Hf O O O O O O O Te Al O O O O Al O O O Al O Te Al Al Al O O O O O", "tags": "001010111011001110000110000011110101011110001100110011000111111100001100212122211211121222112121112111212212211112122212222121111112221122221212111111111111111111111", "positions_angstrom": [[1.993, 1.491, 8.884], [4.124, 2.274, 7.487], [1.755, 9.61, 12.251], [9.264, 4.665, 5.962], [8.929, 9.278, 10.268], [5.684, 2.677, 5.455], [4.524, 9.791, 9.548], [3.634, 3.763, 11.264], [7.989, 1.168, 10.065], [8.797, 4.752, 7.517], [7.524, 7.992, 11.92], [0.969, 5.743, 9.686], [2.145, 7.383, 7.947], [10.11, 0.345, 8.639], [6.27, 5.116, 10.662], [9.8, 8.538, 12.803], [3.52, 3.554, 9.686], [0.971, 0.713, 7.876], [4.201, 2.12, 5.881], [4.209, 0.537, 5.519], [8.827, 8.846, 5.972], [4.512, 0.054, 12.917], [8.663, 10.464, 9.212], [0.707, 1.694, 6.593], [6.186, 9.282, 5.951], [2.077, 8.446, 6.714], [9.853, 7.606, 6.282], [4.667, 9.713, 6.34], [4.763, 1.172, 11.796], [5.115, 8.051, 12.527], [7.623, 4.996, 11.55], [6.551, 4.459, 9.201], [0.854, 7.152, 8.911], [8.955, 4.098, 11.305], [7.365, 2.613, 7.586], [5.039, 4.501, 11.504], [4.688, 10.034, 7.928], [3.325, 8.868, 10.19], [1.816, 7.001, 11.818], [0.834, 8.373, 9.97], [5.672, 9.399, 14.935], [10.065, 7.369, 7.908], [2.804, 2.816, 5.308], [7.881, 3.848, 8.504], [4.456, 0.745, 10.264], [7.818, 1.436, 11.661], [1.689, 9.894, 7.319], [1.978, 3.761, 7.585], [10.257, 4.96, 11.808], [5.861, 6.635, 10.388], [3.549, 8.567, 6.039], [7.71, 10.076, 7.975], [4.705, 9.1, 13.688], [1.196, 5.58, 11.294], [2.926, 2.761, 8.454], [8.186, 3.61, 5.289], [1.425, 3.113, 6.2], [5.895, 9.161, 10.166], [8.662, 9.118, 11.847], [8.222, 10.576, 12.438], [6.072, 7.967, 11.246], [8.757, 2.693, 12.119], [6.262, 1.778, 11.934], [1.982, 8.52, 11.112], [9.304, 6.249, 5.546], [7.235, 2.443, 5.964], [7.643, 9.903, 6.365], [7.726, 0.898, 5.673], [8.959, 3.675, 9.734], [2.308, 4.509, 11.768], [0.268, 4.088, 5.629], [0.856, 7.983, 5.73], [7.409, 4.826, 23.736], [8.566, 8.288, 20.108], [0.864, 3.073, 23.36], [1.947, 0.21, 15.169], [7.406, 1.326, 23.732], [-0.607, 10.074, 21.975], [8.779, 8.323, 22.262], [3.296, 1.316, 20.137], [4.272, 4.108, 15.751], [-0.609, 3.075, 21.973], [4.637, 8.463, 18.365], [0.842, 2.736, 17.928], [3.038, 5.96, 17.775], [2.116, 10.081, 21.777], [0.769, 8.271, 19.815], [0.865, 10.074, 23.363], [0.865, 6.572, 23.356], [6.116, 6.573, 23.364], [4.245, 1.309, 16.283], [1.945, 3.21, 19.62], [3.531, 8.326, 22.259], [1.88, 10.084, 19.729], [2.159, 8.326, 23.729], [7.229, 10.147, 19.666], [7.153, 6.502, 19.608], [5.765, 10.174, 17.719], [6.112, 3.073, 23.361], [3.708, 2.375, 12.082], [7.19, 3.168, 19.713], [7.766, 2.939, 16.437], [-0.284, 1.324, 23.789], [1.709, 3.275, 15.411], [2.159, 4.823, 23.727], [8.779, 1.324, 22.261], [-0.64, 1.282, 18.391], [4.968, 8.327, 23.789], [4.641, 3.072, 21.971], [3.35, 8.321, 19.93], [8.576, 1.241, 20.141], [0.758, 1.23, 19.883], [4.533, 1.487, 18.483], [2.118, 6.575, 21.773], [0.667, 6.958, 17.513], [4.644, 6.575, 21.974], [3.526, 1.323, 22.261], [-0.282, 4.826, 23.786], [6.069, 8.449, 19.768], [7.367, 10.074, 21.778], [6.114, 10.074, 23.361], [8.777, 4.824, 22.262], [7.409, 8.324, 23.734], [5.001, 4.743, 17.614], [-0.282, 8.321, 23.787], [1.914, 6.358, 19.66], [-0.72, 8.322, 18.468], [0.668, 9.98, 17.826], [0.757, 4.843, 19.633], [3.184, 10.363, 18.126], [8.325, 4.878, 20.18], [7.366, 6.574, 21.778], [-0.606, 6.573, 21.967], [4.967, 4.824, 23.786], [6.028, 1.302, 19.85], [3.22, 4.897, 20.2], [3.53, 4.824, 22.257], [4.965, 1.323, 23.787], [2.112, 3.069, 21.774], [2.158, 1.325, 23.737], [5.54, 6.761, 17.934], [7.363, 3.077, 21.777], [0.844, 8.241, 14.979], [4.645, 10.075, 21.968], [2.066, 6.763, 16.276], [2.089, 10.005, 16.733], [8.714, 7.025, 15.265], [8.537, 2.869, 18.297], [6.054, 2.848, 17.812], [8.46, 6.756, 18.013], [5.794, 0.272, 15.973], [6.927, 4.862, 16.523], [3.562, 3.231, 18.306], [6.871, 1.504, 15.487], [1.87, 9.407, 13.987], [5.952, 4.801, 19.464], [3.424, 2.605, 15.04], [9.798, 7.848, 14.338], [0.222, 3.156, 16.339], [8.424, 5.828, 16.46], [3.327, 8.5, 14.203], [9.464, 4.398, 16.115], [8.639, 10.021, 18.176], [2.924, 8.367, 16.831], [9.581, 1.8, 16.323]]}, "run_times": ["melt and quench of 2 cells with the learned potential PET-MAD, 64 runs (165 atoms): 1,908 to 4,987 s each on 4 vCPUs (AMD EPYC, Intel Xeon).", "r²SCAN relaxation, 128 runs (165 atoms): 108 to 736 s each on 16 vCPUs (AMD EPYC, Intel Xeon).", "HSE06 single point, 4 runs (165 atoms): 373 to 729 s each on 16 vCPUs (AMD EPYC, Intel Xeon)."]}